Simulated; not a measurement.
{"material": "amorphous Ge₂₃Sb₆Se₄₇S₂₄", "nominal_atomic_percent": {"Ge": 23.0, "S": 24.0, "Sb": 6.0, "Se": 47.0}, "how_its_cells_were_made": "A learned potential (a NEP) cooled 6 melts of about 100 atoms (starting temperature 1200 K) at 0.7 K/ps, under 0.3 GPa, and another, PET-MAD, annealed them. VASP, in r²SCAN+rVV10 without spin, then relaxed each glass's atoms and volume at 0 K. The melts were cooled under a load, which was chosen to bring six trial glasses near their measured densities. So fast a quench leaves more disorder than a real glass has, and the composition may really crystallise or unmix.", "cell": "Number 1 of 6. One cell's values scatter about the glass's.", "atoms_in_the_cell": {"Ge": 23, "S": 24, "Sb": 6, "Se": 47}, "structure": {"method": "A learned potential's quench, last relaxed in r²SCAN+rVV10 by our DFT code.", "cubic_cell_side_angstrom": 14.353, "positions_angstrom": {"Ge": [[10.9, 7.53, 2.07], [8.69, 0.61, 13.98], [11.49, 0.0, 9.67], [13.31, 7.3, 4.04], [12.3, 4.45, 0.05], [0.24, 0.29, 9.14], [7.28, 2.87, 12.52], [10.44, 7.74, 12.81], [4.86, 6.69, 6.22], [10.97, 8.2, 9.5], [1.51, 4.86, 13.34], [7.53, 12.35, 1.56], [13.9, 3.05, 6.55], [2.15, 2.25, 4.19], [4.66, 5.56, 12.12], [11.73, 5.92, 7.01], [2.49, 8.86, 4.42], [6.94, 7.73, 13.74], [3.27, 6.52, 8.79], [10.83, 12.49, 1.17], [1.11, 2.13, 0.79], [6.66, 12.23, 5.2], [4.91, 10.74, 13.93]], "S": [[9.29, 11.05, 1.91], [8.78, 8.13, 9.54], [6.86, 0.68, 12.7], [14.14, 12.97, 1.56], [13.29, 2.35, 0.55], [9.49, 0.66, 10.34], [11.77, 8.33, 0.22], [8.12, 0.16, 1.74], [5.88, 14.34, 5.97], [8.9, 11.72, 9.45], [11.82, 8.89, 11.42], [2.91, 6.59, 12.97], [2.92, 5.68, 6.71], [11.76, 6.1, 9.2], [0.83, 3.64, 8.25], [5.46, 10.73, 6.37], [11.77, 3.65, 6.68], [4.44, 10.33, 11.78], [6.23, 7.07, 11.72], [6.73, 12.05, 13.84], [2.26, 0.95, 6.0], [2.01, 9.25, 6.57], [8.55, 2.39, 7.26], [10.19, 5.68, 12.4]], "Sb": [[9.61, 3.03, 9.37], [7.76, 0.13, 7.98], [2.44, 11.75, 12.06], [8.83, 9.94, 7.7], [3.03, 2.52, 7.8], [3.06, 11.46, 6.26]], "Se": [[4.07, 3.65, 4.0], [11.2, 14.21, 2.78], [9.3, 2.89, 13.78], [2.11, 4.24, 1.17], [13.11, 1.56, 10.43], [6.89, 11.48, 10.33], [5.29, 8.76, 0.77], [5.45, 2.03, 2.98], [2.54, 0.47, 9.37], [5.79, 0.78, 9.58], [8.08, 6.11, 7.48], [13.77, 6.88, 6.31], [5.4, 3.88, 13.61], [2.34, 1.23, 13.33], [7.29, 3.66, 10.3], [2.01, 0.68, 2.48], [11.5, 0.0, 7.25], [6.5, 4.95, 6.11], [14.08, 12.31, 9.18], [12.2, 12.3, 10.6], [6.93, 1.48, 4.66], [11.64, 8.97, 3.83], [1.69, 2.95, 11.88], [7.59, 5.97, 0.9], [10.32, 13.38, 13.35], [13.24, 13.29, 3.53], [5.4, 12.81, 9.04], [0.23, 3.62, 4.37], [8.9, 12.25, 5.61], [8.6, 9.24, 13.11], [13.78, 0.53, 6.75], [1.12, 7.04, 9.7], [12.86, 11.28, 0.85], [5.74, 11.98, 3.02], [1.1, 7.56, 3.02], [13.75, 5.73, 12.94], [0.86, 9.36, 9.85], [8.57, 7.4, 2.47], [11.43, 9.75, 7.75], [4.65, 7.83, 4.16], [2.95, 11.86, 0.27], [5.04, 7.98, 8.25], [9.77, 6.78, 5.95], [4.14, 4.64, 9.96], [12.23, 5.59, 2.72], [0.7, 9.83, 12.17], [2.51, 11.15, 3.74]]}}, "density": {"method": "The volume that VASP's r²SCAN+rVV10 gave after the learned potential's quench.", "known_error": "It was about 4% under the measured density in 32 chalcogenide glasses and films.", "g_per_cm3": 3.87}, "thermal_conductivity": {"method": "Calculated by the harmonic theory of Allen and Feldman, in r²SCAN+rVV10 without spin, by our plane-wave PAW DFT code. That relaxed the cell's atoms again at its volume, to 0.003 eV/Å, and found its force constants by perturbation theory, at 300 eV and Γ. They were interpolated to 4×4×4 wavevectors, with the long-ranged forces of the Born charges. A mode's diffusivity sums its couplings to the others by the heat flux, and we gave that sum's delta function a Gaussian's standard deviation of 0.47 meV, which is four spacings of the lower half of the modes. The modes have Bose–Einstein statistics, and the structure is frozen at every temperature. Anharmonicity, the long free paths of sound waves, any electrons' heat and a film's interfaces are left out.", "known_error": "It usually reads low, and it failed its check on changes. For about 35 chalcogenide glasses and films at room temperature, it gave a median of about 0.75 of the measured value, and 0.6 to 1.15 for eight in ten. Most bulk selenides read about 0.7, as did Ge₂Sb₂Te₅, the best-measured film, while one laboratory's films and two Te-rich glasses mostly read high. It followed the changes among bulk Ge–Ga–Se glasses, but among like tellurides it did worse than assuming none. Other temperatures are unchecked, and many such glasses soften or crystallise below 600 K.", "at_300_k_w_per_m_k": 0.134, "along_x_y_and_z_at_300_k_w_per_m_k": [0.143, 0.115, 0.145], "by_temperature_w_per_m_k": {"100 K": 0.118, "150 K": 0.127, "200 K": 0.131, "250 K": 0.133, "300 K": 0.134, "400 K": 0.136, "500 K": 0.136, "600 K": 0.137}}, "dielectric_response": {"method": "Perturbation theory in r²SCAN+rVV10 by our DFT code, on one shifted k-point, with the ions' part from the harmonic modes at Γ. One soft mode can dominate that part in a cell.", "known_error": "These weren't checked against measurements, and defect levels in a quenched cell's gap can inflate them. In 99 chalcogenide cells the electronic constant was a median 6% above that of a method in VASP, and the static one 9%. In this cell, the program warned that the k-points may be too few for this response.", "electronic_dielectric_constant": 6.16, "static_dielectric_constant": 10.2, "mean_born_charges_e": {"Ge": 2.5, "S": -1.57, "Sb": 2.7, "Se": -0.77}}, "run_times": ["r²SCAN+rVV10 relaxation, perturbation theory with a field and Allen–Feldman sums in our DFT code (100 atoms): 898 s on 16 vCPUs (AMD EPYC)."]}